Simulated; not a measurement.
{"series": "Capture at the levels of V_Si–v_Si in 4H-SiC", "what_changes": "the charge", "about": "These values are gathered from the members' own records, and the series may have further members that aren't given here. A pair of members is compared in the methods that have both. The methods disagree on it if two put it in opposite orders, each by more than any stated margin, and it's otherwise too close to tell if one is within that margin. Signs are counted likewise. A percentage is null where the mean size is within the margin. Agreement between methods doesn't show that they're right.", "quantities": [{"quantity": "the level above the valence band, in eV", "methods_and_checks": ["DFT, in supercells of 120 to 224 sites, with the screened hybrid HSE06, r²SCAN with 1/ε∞ of exact exchange (DD-r²SCAN), the middle-range hybrid HISS and plain r²SCAN. Each has its own band edges and its own curves, along the line between the two charges' minima. A small v is a vacancy. HSE06's levels passed their lab check, missing 55 measured ones, mostly in Si, Ge and GaN, by 0.13 eV on average (10% of the gap), while HISS's and r²SCAN's failed it. HSE06's differences within a host missed by 0.14 eV, nearly their own mean size, its only three in oxides were about 0.4 eV too shallow, and no gate oxide or silicon nitride was checked."], "members": [{"member": "(+1/0)", "note": "It lies on the hexagonal site of Si and the quasi-cubic site of Si. Its own record has further notes. It's outside the gap in r²SCAN. The search for starts, in HSE06 or r²SCAN, met a state well under its own lowest V_Si–v_Si(+1), at this charge or another, in which the host had rearranged further or another defect had formed. That state wasn't taken as a start. The search for starts, in HSE06 or r²SCAN, met a state well under its own lowest V_Si–v_Si(0), at this charge or another, in which the host had rearranged further or another defect had formed. That state wasn't taken as a start.", "HSE06": 0.07, "DD-r²SCAN": 0.31, "HISS": 0.11}, {"member": "(0/-1)", "note": "It lies on the hexagonal site of Si and the quasi-cubic site of Si. Its own record has further notes. The search for starts, in HSE06 or r²SCAN, met a state well under its own lowest V_Si–v_Si(0), at this charge or another, in which the host had rearranged further or another defect had formed. That state wasn't taken as a start.", "HSE06": 1.55, "DD-r²SCAN": 1.78, "HISS": 1.98, "r²SCAN": 1.16}, {"member": "(-1/-2)", "note": "It lies on the hexagonal site of Si and the quasi-cubic site of Si. Its own record has further notes.", "HSE06": 2.31, "DD-r²SCAN": 2.47, "HISS": 2.65, "r²SCAN": 1.94}, {"member": "(-2/-3)", "note": "It lies on the hexagonal site of Si and the quasi-cubic site of Si. Its own record has further notes.", "HSE06": 2.66, "DD-r²SCAN": 2.76, "HISS": 2.73, "r²SCAN": 2.47}]}, {"quantity": "the mean of the two charges' relaxation energies, in eV", "methods_and_checks": ["DFT, in supercells of 120 to 224 sites, with the screened hybrid HSE06, r²SCAN with 1/ε∞ of exact exchange (DD-r²SCAN), the middle-range hybrid HISS and plain r²SCAN. Each has its own band edges and its own curves, along the line between the two charges' minima. A small v is a vacancy. These missed their lab check: 20 in HSE06, mostly in GaN, were too large by 0.17 eV on average (53% of their mean), as an offset and not a factor, though changes within a host were good to 28%."], "members": [{"member": "(+1/0)", "note": "It lies on the hexagonal site of Si and the quasi-cubic site of Si. Its own record has further notes.", "HSE06": 0.26, "DD-r²SCAN": 0.35, "HISS": 0.36, "r²SCAN": 0.22}, {"member": "(0/-1)", "note": "It lies on the hexagonal site of Si and the quasi-cubic site of Si. Its own record has further notes.", "HSE06": 0.26, "DD-r²SCAN": 0.27, "HISS": 0.3}, {"member": "(-1/-2)", "note": "It lies on the hexagonal site of Si and the quasi-cubic site of Si. Its own record has further notes.", "HSE06": 0.38, "DD-r²SCAN": 0.41, "HISS": 0.46, "r²SCAN": 0.33}, {"member": "(-2/-3)", "note": "It lies on the hexagonal site of Si and the quasi-cubic site of Si. Its own record has further notes.", "HSE06": 0.37, "DD-r²SCAN": 0.37, "HISS": 0.36, "r²SCAN": 0.29}]}, {"quantity": "the classical barrier to capturing an electron, in eV, where the level is in the gap and the curves give one under 2.5", "methods_and_checks": ["DFT, in supercells of 120 to 224 sites, with the screened hybrid HSE06, r²SCAN with 1/ε∞ of exact exchange (DD-r²SCAN), the middle-range hybrid HISS and plain r²SCAN. Each has its own band edges and its own curves, along the line between the two charges' minima. A small v is a vacancy. These missed their lab check: half of 16 in HSE06 were 0.12 to 2.3 eV where the measured activation energy is under 0.09, so a high one doesn't show that the real capture is slow."], "members": [{"member": "(+1/0)", "note": "It lies on the hexagonal site of Si and the quasi-cubic site of Si. Its own record has further notes. HSE06's is over 2.5."}, {"member": "(0/-1)", "note": "It lies on the hexagonal site of Si and the quasi-cubic site of Si. Its own record has further notes. HSE06's rests on an extended curve."}, {"member": "(-1/-2)", "note": "It lies on the hexagonal site of Si and the quasi-cubic site of Si. Its own record has further notes. HSE06's, DD-r²SCAN's, HISS's and r²SCAN's rest on an extended curve."}, {"member": "(-2/-3)", "note": "It lies on the hexagonal site of Si and the quasi-cubic site of Si. Its own record has further notes.", "HSE06": 0.01, "DD-r²SCAN": 0.09, "r²SCAN": 0.02}]}, {"quantity": "the classical barrier to capturing a hole, in eV, where the level is in the gap and the curves give one under 2.5", "methods_and_checks": ["DFT, in supercells of 120 to 224 sites, with the screened hybrid HSE06, r²SCAN with 1/ε∞ of exact exchange (DD-r²SCAN), the middle-range hybrid HISS and plain r²SCAN. Each has its own band edges and its own curves, along the line between the two charges' minima. A small v is a vacancy. These missed their lab check: half of 16 in HSE06 were 0.12 to 2.3 eV where the measured activation energy is under 0.09, so a high one doesn't show that the real capture is slow."], "members": [{"member": "(+1/0)", "note": "It lies on the hexagonal site of Si and the quasi-cubic site of Si. Its own record has further notes.", "HSE06": 0.04, "DD-r²SCAN": 0.0, "HISS": 0.04}, {"member": "(0/-1)", "note": "It lies on the hexagonal site of Si and the quasi-cubic site of Si. Its own record has further notes."}, {"member": "(-1/-2)", "note": "It lies on the hexagonal site of Si and the quasi-cubic site of Si. Its own record has further notes. HSE06's is over 2.5."}, {"member": "(-2/-3)", "note": "It lies on the hexagonal site of Si and the quasi-cubic site of Si. Its own record has further notes. HSE06's is over 2.5."}]}]}